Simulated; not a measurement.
{"formula": "Ag3IrCl6F2", "space_group": "C2/m", "property": "orbital make-up of the electronic states", "method": {"name": "r²SCAN, with Löwdin's projections of the states", "program": "our DFT code", "known_error": "In our tests on 61 crystals, our DFT code and VASP agreed within 0.05 eV on a centre and 1 point on a share nine times in ten, but another choice of orbitals often changes a share by 10 to 60% of itself, and typically moves a centre by 0.1 eV, or by 0.3 for an early metal's d and 0.7 for a metal's p."}, "notes": ["Our DFT code projects the states on free atoms' orbitals, made orthogonal by Löwdin's method, and our own script averages over energy, so counts and shares are approximate.", "A shell's centre is the mean energy of the middle 80% of its filled states, over all its element's atoms, and its marks are the means around their 10% and 90% points. Its count includes its share of the bonds, so a formally empty shell has one too.", "What a shell has below the lowest energy that is counted, as in the 2s bands of N, O and F, is left out, so its count can be short.", "Energies are from the Fermi level, and states are counted down to −12 eV. A shell may have gaps between its marks, so its centre is a mean and needn't be a level. Weight in a distant band can pull a mark far out, and the centre too.", "Densities of states are of both spins, and are converged to about 5%, except beside narrow peaks and in dips. Those at the Fermi level are averaged over about 0.1 eV, so beside a steep edge they take in its tail.", "The rest of the states lies in shells that aren't named, such as most elements' outer s, or in no orbital, as between the atoms. Most metals' empty p shells aren't projected on, so their neighbours' counts and shares take in part of that weight.", "These states are calculated without spin–orbit coupling, which would split Ir 5d.", "The remaining notes are on the crystal's structure and ground state.", "Without a U, r²SCAN can turn an insulating oxide or halide with moments into a metal.", "The magnetic orders were compared without spin–orbit coupling, which is strong on Ir, and can change which is lowest.", "r²SCAN can give a metal moments that are too large, or that the real one lacks, and can choose the wrong order."], "values": {"filled_shells": {"Ag 4d": {"electrons_per_atom": 9.7, "centre_eV": -2.32, "lower_mark_eV": -4.3, "upper_mark_eV": -0.9}, "Ir 5d": {"electrons_per_atom": 7.2, "centre_eV": -3.11, "lower_mark_eV": -5.5, "upper_mark_eV": -0.4}, "Cl 3p": {"electrons_per_atom": 5.3, "centre_eV": -3.09, "lower_mark_eV": -5.4, "upper_mark_eV": -0.8}, "F 2p": {"electrons_per_atom": 5.7, "centre_eV": -3.99, "lower_mark_eV": -5.5, "upper_mark_eV": -1.5}}, "states_at_the_fermi_level_per_eV_per_atom": 0.52, "mean_states_per_eV_per_atom_in_ranges_from_the_fermi_level": {"−1.5 to 0 eV": 0.88, "−0.3 to 0 eV": 0.6, "0 to 0.3 eV": 0.47, "0 to 1.5 eV": 0.11}, "shares_at_the_fermi_level_percent": {"Cl 3p": 33, "Ir 5d": 28, "Ag 4d": 27, "F 2p": 10, "the rest": 2}, "states_at_the_fermi_level_per_eV_per_atom_of_its_element": {"Ag 4d": 0.57, "Ir 5d": 1.76, "Cl 3p": 0.34, "F 2p": 0.31}}, "structure": {"cell": {"a": 13.537, "b": 6.846, "c": 5.809, "beta": 110.06}, "sites": [["Ag", "2a", 0, 0, 0], ["Ag", "4f", 0.25, 0.25, 0.5], ["Ir", "2d", 0, 0.5, 0.5], ["Cl", "4i", 0.3941, 0, 0.7389], ["Cl", "8j", 0.1038, 0.2569, 0.7493], ["F", "4i", 0.1571, 0, 0.2878]], "relaxed_in": "r²SCAN", "starting_structure": "a calculated one from the Alexandria database"}, "ground_state": {"method": "r²SCAN", "program": "our DFT code", "energy_above_hull_meV_per_atom": 57, "magnetic_order": "ferromagnetic"}, "notes_on_the_results": {"notes": ["Within 1.5 eV of the Fermi level the density of states, per eV and atom and averaged over about 0.1 eV, is highest (1.35) at the lower end of that range. Within 1.5 eV of the Fermi level it is lowest (0.000) at +1.35 eV.", "The remaining notes are on the crystal's structure and ground state.", "Spin–orbit coupling takes the ground state's largest spin moment from 0.40 to 0.27 μB."]}, "run_times": {"this_property": ["Our DFT code, r²SCAN single point with density of states (12 atoms, 252 k-points, 1,452-point k-mesh for the density of states, spin-polarised): 3.6 min on 16 vCPUs (Intel Xeon)."]}}